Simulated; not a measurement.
{"formula": "CoAl2F9", "space_group": "C2/m", "property": "magnetic ground state among collinear orders", "method": {"name": "r²SCAN+U (U = 2.3 eV on Co)", "program": "dft", "known_error": "On oxides and halides with a U in our tests, it told rightly whether a magnet has a net moment or is an antiferromagnet in 158 of 184, missed measured ordered moments by 0.3 μB on average, and gave an order to 10 of 11 that really have none. Its competing phases and elements may have used one too. Put on one zero, their energies agreed within 0.13 meV per atom in nine of ten, but about one magnetic run in fifty ended in another state."}, "notes": ["The moments are spins alone, and a site's is that within a sphere whose radius is about 0.4 of its atom's shortest bond.", "A label such as F4 counts that element's sites, in the structure's order.", "In our tests on five chlorides and bromides, the gap in r²SCAN with a U was up to 1.5 eV too narrow. We have tested no fluoride, whose gap may be several eV too narrow.", "With a U, an order of the d orbitals can distort a crystal far more than it really does."], "caution": "Some of these results are doubtful; see the notes after them.", "structure": {"cell": {"a": 8.994, "b": 5.151, "c": 6.393, "beta": 90.1}, "sites": [["Co", "2a", 0, 0, 0], ["Al", "4i", 0.3335, 0, 0.3411], ["F", "2d", 0, 0.5, 0.5], ["F", "4f", 0.25, 0.25, 0.5], ["F", "4i", 0.1752, 0, 0.1724], ["F", "8j", 0.083, 0.254, 0.822]], "relaxed_in": "r²SCAN+U (U = 2.3 eV on Co)", "starting_structure": "a calculated one, made by putting other elements into a structure from the Materials Project or the Crystallography Open Database and relaxing it with the learned potential PET-OMat"}, "values": {"magnetic_order": "antiferromagnetic", "kind_of_order_is_decided_in_this_method": true, "net_moment_μB_per_formula_unit": 0.0, "site_moments_μB": {"Co": [3.2, -3.2], "F4": [0.09, -0.09], "F3": [0.07, -0.07]}, "list_of_orders": [{"order": "the ground state's order (spins opposed in all of the Co–Co pairs at 5.15 Å, half at 5.18 Å and none at 6.39 Å)", "energy_meV_per_magnetic_atom": -3.4}, {"order": "spins opposed in all of the Co–Co pairs at 5.15 Å, half at 5.18 Å and all at 6.39 Å", "energy_meV_per_magnetic_atom": -3.4}, {"order": "spins opposed in none of the Co–Co pairs at 5.15 Å, all at 5.18 Å and none at 6.39 Å", "energy_meV_per_magnetic_atom": -2.6}, {"order": "spins opposed in none of the Co–Co pairs at 5.15 Å, all at 5.18 Å and all at 6.39 Å", "energy_meV_per_magnetic_atom": -2.5}, {"order": "parallel spins", "energy_meV_per_magnetic_atom": 0}]}, "ground_state": {"method": "r²SCAN+U", "program": "dft", "energy_above_hull_meV_per_atom": 34}, "notes_on_the_results": {"notes": ["By their coarse meshes of k-points, the list's energies can be several meV off.", "The crystal's structure is within 0.1 Å of space group P-3m1.", "The crystal's relaxation began in space group P-3m1 with 12 atoms in the primitive cell, and didn't keep that symmetry.", "Spins are opposed in all of the Co–Co pairs at 5.15 Å and in half at 5.18 Å. The spins form alternating (110) layers, 4.5 Å apart.", "This is the lowest state found from seven collinear starts. The list's distances and energies, per Co, are from rougher runs with fewer k-points, on the structure relaxed from parallel spins. With the full k-points, and relaxed only where that promised a gain, this state lies 3.4 meV per Co below parallel spins. Relaxing this order promised next to no gain, so its structure is the one to which the parallel start relaxed. The list leaves out further states, from −0.1 up.", "The electrons with a U may settle in several states, and this is the lowest that a search found in this cell. The orbitals with a U have less symmetry than the starting structure, and the atoms were free to follow. A run that starts from free atoms' orbitals, with high parallel spins, ends instead in a metal. That lies 45 meV per atom above the lowest state that a search of the orbitals finds, with both on a starting guess that a learned potential had relaxed and DFT hadn't."]}}